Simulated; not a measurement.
{"formula": "PtOF2", "space_group": "Pca2_1", "property": "orbital make-up of the electronic states", "method": {"name": "r²SCAN+rVV10, with Löwdin's projections of the states", "program": "our DFT code", "known_error": "In our tests on 61 crystals, our DFT code and VASP agreed within 0.05 eV on a centre and 1 point on a share nine times in ten, but another choice of orbitals often changes a share by 10 to 60% of itself, and typically moves a centre by 0.1 eV, or by 0.3 for an early metal's d and 0.7 for a metal's p."}, "notes": ["Our DFT code projects the states on free atoms' orbitals, made orthogonal by Löwdin's method, and our own script averages over energy, so counts and shares are approximate.", "A shell's centre is the mean energy of the middle 80% of its filled states, over all its element's atoms, and its marks are the means around their 10% and 90% points. Its count includes its share of the bonds, so a formally empty shell has one too.", "What a shell has below the lowest energy that is counted, as in the 2s bands of N, O and F, is left out, so its count can be short.", "Energies are from the valence-band top, and states are counted down to −12 eV. A shell may have gaps between its marks, so its centre is a mean and needn't be a level. Weight in a distant band can pull a mark far out, and the centre too.", "The shares of the highest filled and the lowest empty state are means over any states that are degenerate with them. Those within 0.3 eV can differ, since a flatter band nearby can outweigh that state.", "The rest of the states lies in shells that aren't named, such as most elements' outer s, or in no orbital, as between the atoms. Most metals' empty p shells aren't projected on, so their neighbours' counts and shares take in part of that weight.", "These states are calculated without spin–orbit coupling, which would split Pt 5d.", "The remaining notes are on the crystal's structure and ground state.", "With spin–orbit coupling a gap in r²SCAN+rVV10 is usually too narrow, so it needn't be nearer the real one than the gap without."], "caution": "The crystal's structure or ground state is in some doubt; see the notes after the results.", "structure": {"cell": {"a": 4.895, "b": 7.478, "c": 4.938}, "sites": [["Pt", "4a", 0.007, 0.1625, 0], ["O", "4a", 0.1461, 0.0721, 0.3508], ["F", "4a", 0.1541, 0.3816, 0.1218], ["F", "4a", 0.1644, 0.7339, 0.1675]], "relaxed_in": "r²SCAN+rVV10", "starting_structure": "a calculated one from the Open Quantum Materials Database"}, "values": {"filled_shells": {"Pt 5d": {"electrons_per_atom": 7.5, "centre_eV": -4.0, "lower_mark_eV": -7.7, "upper_mark_eV": -0.6}, "O 2p": {"electrons_per_atom": 4.8, "centre_eV": -4.66, "lower_mark_eV": -7.8, "upper_mark_eV": -0.7}, "F 2p": {"electrons_per_atom": 5.5, "centre_eV": -3.83, "lower_mark_eV": -7.1, "upper_mark_eV": -1.0}}, "shares_within_0.3_eV_of_the_valence_band_top_percent": {"Pt 5d": 42, "O 2p": 33, "F 2p": 23, "the rest": 2}, "shares_within_0.3_eV_of_the_conduction_band_bottom_percent": {"Pt 5d": 59, "F 2p": 20, "O 2p": 10, "the rest": 11}, "shares_of_the_highest_filled_state_percent": {"Pt 5d": 41, "O 2p": 36, "F 2p": 20, "the rest": 3}, "shares_of_the_lowest_empty_state_percent": {"Pt 5d": 61, "F 2p": 17, "O 2p": 10, "the rest": 11}}, "ground_state": {"method": "r²SCAN+rVV10", "program": "our DFT code", "energy_above_hull_meV_per_atom": 40, "magnetic_order": "none"}, "notes_on_the_results": {"notes": ["The remaining notes are on the crystal's structure and ground state.", "In our tests on compounds of Rh, Ir, Pd, Pt or Au with oxygen or a halogen, so narrow a gap in r²SCAN+rVV10 was typically 45 to 65% narrower than HSE06's, which may itself be too wide."]}, "run_times": {"this_property": ["Our DFT code, r²SCAN+rVV10 single point with density of states (16 atoms, 100 k-points, 1,056-point k-mesh for the density of states): 38 s on 16 vCPUs (AMD EPYC)."]}}